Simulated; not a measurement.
{"property": "hyperfine couplings of a paramagnetic defect, as ESR and ENDOR would see them", "host": "silicon", "formula": "Si", "defect": "Sn on a site of Si next to an interstitial Co", "symbol": "Sn_Si–Co_i", "charge": 1, "spin_S": "1", "method": "Every coupling is calculated by DFT, and not measured, in the plane-wave PAW program VASP 6.6.1 (a patched build), with the tensors as in Szász, Hornos, Marsman and Gali (Phys. Rev. B 88, 075202). Each is under its method's name: the screened hybrid HSE06; DD-PBE0, an unscreened hybrid with a share of 1/ε∞ = 0.089 of exact exchange (with ε∞ from HSE06 in our DFT code); the meta-GGA r²SCAN; or the GGA PBEsol. With less exact exchange a trapped carrier tends to spread further. The cell has 216 sites, on r²SCAN's lattice from our DFT code, with the Γ point alone, a cutoff of 400 eV and the PAW files Co_pv, Si_GW and Sn_d_GW. The starting structure and the spin came from an earlier search over sites, shapes and spins, in r²SCAN and HSE06 in our DFT code. HSE06 relaxed it at that spin, aiming at forces under 0.05 eV/Å. Each method was then made self-consistent at that one structure and spin, from HSE06's orbitals. To show the one k-point's error, which is probably smaller in the hybrids, PBEsol was also run on a 2×2×2 Monkhorst–Pack mesh. The contact term includes VASP's perturbative term for the core's polarisation at Co, which VASP finds with a GGA's potential in every method. It leaves out the frozen core's polarisation at Si and Sn. No zero-field splitting is given, since this method can't give one for spins on heavier atoms or on separate anions. The calculation is scalar-relativistic, with no spin–orbit coupling, and so has no g shift and no orbital term. It has no vibrations either. Nuclear spins, moments and abundances are from EasySpin's table, after Stone (IAEA INDC(NDS)-0658 and 0650).", "lab_check": "For transition-metal guests' own nuclei, the method missed its check against 28 measured couplings: HSE06's median error in a coupling's size was 39%, with 8 within 30%. DD-PBE0's was 39%, r²SCAN's 51% and PBEsol's 48%. Even the 16 d³ and d⁵ ions of V to Fe, which have little orbital moment, were all too small in size in HSE06, by 30 to 57%. The 5 d⁷ and d⁸ ions of Co, Ni and Cu, whose orbital term is left out, were all too large, by 15 to 216%. For nuclei other than transition-metal guests' own, the method passed its check against 73 measured couplings of 45 centres: HSE06's median error in a coupling's size was 7%, with 65 within 30%. DD-PBE0's was 7%, r²SCAN's 10% and PBEsol's 19%. HSE06's median error in 16 measured quadrupole couplings' sizes was 8%, and 58 of 71 centres had the point group of their source's model. Signs weren't checked, and many of the measured values were read from abstracts or from others' tables. Another 8 measured centres have no finished calculation.", "known_error": "In tests in HSE06 on a few centres, the largest coupling of the atom with the most spin changed by up to 7% in a cell twice as large (5 centres, in SiC, AlN, Si₃N₄ and HfO₂), by up to 3% with a higher cutoff and finer grids (9 centres), and by under 1% when relaxed further (10). In the first two of those tests, weaker couplings changed by up to 11% and 6%. All of those were at the Γ point. For five more centres in smaller cells of InGaZnO₄, In₂O₃ and ZnO, three of them at a mean-value point, the higher cutoff and finer grids changed none by over 4%. In narrower gaps the spin reaches further, and the errors are larger: for Se⁺ in Si, in PBEsol, 512 sites on a mesh changed the nearest Si's coupling by about 20%, and a weaker one by over a factor of two. Each PAW file was tested on a few small radicals or free ions, against all-electron X2C in PySCF in the same functional, with the coupling's operator by our own code. Each isotope below has VASP's error in a for the worst test with s-like spin, and for the worst with pure p or d spin, whose a comes from polarisation alone, where there was such a test. Those errors are percentages of the all-electron HSE06 value, and a positive one lies on the side away from zero. With p or d spin, much of r²SCAN's and PBEsol's difference from HSE06 in a is this error in the core's treatment, so b and the atoms' spins compare the functionals more fairly. The field gradients weren't tested in that way. Quadrupole couplings of B, Zn, Ga, Ge and In may be somewhat off. Searching 61 defects again, with three times the random moves, found a lower state at 7 of their 183 stable charges (4%).", "definitions": "Couplings are for H = S·A·I, with the state's whole spin S, and include the sign of the isotope's magnetic moment. The isotropic part a is the contact term. The axial part b is half of the dipolar principal value of largest size, so an axial tensor has a + 2b along its axis and a − b across it. At g = 2, 28.0 MHz splits a line by 1 mT. Vzz is the electric field gradient's principal value of largest size, and η is |Vxx − Vyy|/|Vzz|. In the methods other than HSE06, b and Vzz are from the principal values whose axes lie nearest to HSE06's. An atom's spin is the net spin, in electrons, of all the space that is nearer to it than to any other atom, so a vacancy's is shared among its neighbours. The parts by angular momentum are those within its PAW sphere, which misses much of a diffuse orbital and can take in some of a neighbour's. Places are in Å from the defect's middle. They and the axes are in the Cartesian frame of the primitive cell below. A small v is a vacancy.", "notes": ["Spin lies in the d shell of Co. Except in high-spin d⁵ and octahedral d³, the missing orbital term can change its couplings by up to a factor of three, or even their sign."], "structure_in_HSE06": {"in_words": "One Sn lies on a 4-fold site of Si, with 4 Si at 2.52 to 2.57 Å and 1 Co at 2.85 Å. One Co lies between the sites, with 9 Si at 2.40 to 2.77 Å and 1 Sn at 2.85 Å. Those two atoms are 2.85 Å apart.", "atoms_as_element_x_y_z_spin": ["Sn 0.00 0.00 -1.42 -0.01", "Co 0.00 0.00 1.42 1.81", "Si -1.40 -1.40 2.78 0.03", "Si 1.40 1.40 2.78 0.03", "Si 1.48 -1.48 0.08 0.03", "Si -1.48 1.48 0.08 0.03", "Si -1.48 -1.48 -2.83 0.00", "Si 1.48 1.48 -2.83 0.00", "Si 0.00 0.00 4.12 -0.01", "Si 0.00 -2.76 1.40 -0.01", "Si -2.76 0.00 1.40 -0.01", "Si 2.77 0.00 1.40 -0.01", "Si 0.00 2.77 1.40 -0.01"]}, "spin_on_all_atoms_by_element": {"HSE06": {"Co": 1.81, "Si": 0.2, "Sn": -0.01}, "DD-PBE0": {"Co": 1.6, "Si": 0.41, "Sn": -0.01}, "r²SCAN": {"Co": 1.64, "Si": 0.37, "Sn": -0.01}, "PBEsol": {"Co": 1.31, "Si": 0.69, "Sn": 0.01}, "PBEsol on the mesh": {"Co": 1.34, "Si": 0.65, "Sn": 0.01}}, "isotopes": {"⁵⁹Co": {"I": "7/2", "γ/2π_MHz/T": 10.077, "Q_barn": 0.42, "natural_abundance_percent": 100.0, "tests_on_radicals": {"with pure d spin": {"all_electron_a_in_HSE06_MHz": -307, "VASP's_error_percent": {"HSE06": 6, "r²SCAN": 34, "PBEsol": 7}}}}, "¹¹⁹Sn": {"I": "1/2", "γ/2π_MHz/T": -15.966, "natural_abundance_percent": 8.59, "tests_on_radicals": {"with s-like spin": {"all_electron_a_in_HSE06_MHz": -4108, "VASP's_error_percent": {"HSE06": -2, "r²SCAN": -3, "PBEsol": 4}}, "with pure p spin": {"all_electron_a_in_HSE06_MHz": -1134, "VASP's_error_percent": {"HSE06": -9, "r²SCAN": -22, "PBEsol": 8}}, "VASP's_error_in_b_in_HSE06_percent": 0}}, "²⁹Si": {"I": "1/2", "γ/2π_MHz/T": -8.465, "natural_abundance_percent": 4.6832, "tests_on_radicals": {"with s-like spin": {"all_electron_a_in_HSE06_MHz": -416, "VASP's_error_percent": {"HSE06": 1, "r²SCAN": -5, "PBEsol": 2}}, "with pure p spin": {"all_electron_a_in_HSE06_MHz": -145, "VASP's_error_percent": {"HSE06": 3, "r²SCAN": -15, "PBEsol": 8}}, "VASP's_error_in_b_in_HSE06_percent": -1}}}, "about_the_shells": "No symmetry was imposed on the runs. The approximate point group has those of the crystal's operations that keep the nearby atoms within 0.07 Å (0.2 Å in a flexible network, if its bonds match), and the main spins and their couplings within 15%, in HSE06 or on a mesh if one was run. Spins and tensors are averaged over it, since the supercell and its k-point often have less symmetry than the defect. Where they split like nuclei by more than that, the group found is too low. A shell is the nuclei of one element that lie about as far from the defect's middle and whose principal values match within about 5% of the largest, by symmetry or by chance. Its values are their mean, and its place, neighbours and axis are those of one of them. Only the defect's own atoms, those with the most spin and the most strongly coupled are given, and none that lies nearly as close to the defect's image in the next cell. The values are for one frozen structure, whose spin can be gathered on fewer atoms than ESR finds. A real centre that hops or tunnels between like distortions shows their average, and one on another of the host's sites may differ.", "approximate_point_group": "C2v", "shells": [{"nucleus": "⁵⁹Co", "count": 1, "role": "the defect's own and the one with the most spin in HSE06", "place_Å": "0.00 0.00 1.42", "neighbours": "9 Si at 2.40 to 2.77 Å and 1 Sn at 2.85 Å", "spin_on_each_atom": {"HSE06": 1.813, "DD-PBE0": 1.601, "r²SCAN": 1.643, "PBEsol": 1.306, "PBEsol on the mesh": 1.343}, "spin_in_its_sphere_in_HSE06": {"s": 0.01, "p": 0.009, "d": 1.801}, "isotropic_a_MHz": {"HSE06": -120, "DD-PBE0": -104, "r²SCAN": -85.9, "PBEsol": -84.1, "PBEsol on the mesh": -83.8}, "core's_part_of_a_in_HSE06_MHz": -229, "axial_b_MHz": {"HSE06": -1.22, "DD-PBE0": -2.76, "r²SCAN": -2.31, "PBEsol": -3.67, "PBEsol on the mesh": -2.84}, "principal_values_in_HSE06_MHz": [-122, -119, -118], "axis_of_b_in_HSE06": "0.00 0.00 1.00", "quadrupole_coupling_eQVzz/h_MHz": {"HSE06": -10.8, "DD-PBE0": -13.5, "r²SCAN": -13.1, "PBEsol": -13.4, "PBEsol on the mesh": -12.3}, "η_in_HSE06": 0.12}, {"nucleus": "¹¹⁹Sn", "count": 1, "role": "the defect's own", "caution": "Some of these results are doubtful; see the notes after them.", "place_Å": "0.00 0.00 -1.42", "from_the_nearest_atom_with_the_most_spin_Å": 2.85, "neighbours": "4 Si at 2.52 to 2.57 Å and 1 Co at 2.85 Å", "spin_on_each_atom": {"HSE06": -0.014, "DD-PBE0": -0.006, "r²SCAN": -0.013, "PBEsol": 0.005, "PBEsol on the mesh": 0.005}, "spin_in_its_sphere_in_HSE06": {"s": 0.001, "p": -0.012, "d": 0.003, "f": 0.001}, "isotropic_a_MHz": {"HSE06": -40.0, "DD-PBE0": -37.0, "r²SCAN": -23.2, "PBEsol": -21.1, "PBEsol on the mesh": -34.5}, "axial_b_MHz": {"HSE06": -3.32, "DD-PBE0": -0.45, "r²SCAN": -2.0, "PBEsol": 3.53, "PBEsol on the mesh": 2.66}, "principal_values_in_HSE06_MHz": [-46.6, -37.4, -35.9], "axis_of_b_in_HSE06": "0.71 0.71 0.00", "notes_on_the_results": {"caution": ["Between the one k-point and the mesh, PBEsol differs by over a third in this shell's largest hyperfine coupling, so every method is rough there."]}}, {"nucleus": "²⁹Si", "count": 4, "place_Å": "-2.76 0.00 1.40", "from_the_nearest_atom_with_the_most_spin_Å": 2.76, "neighbours": "4 Si at 2.35 to 2.39 Å and 1 Co at 2.76 Å", "spin_on_each_atom": {"HSE06": -0.006, "DD-PBE0": 0.003, "r²SCAN": -0.002, "PBEsol": 0.013, "PBEsol on the mesh": 0.013}, "spin_in_its_sphere_in_HSE06": {"s": 0.002, "p": -0.005, "d": 0.002}, "isotropic_a_MHz": {"HSE06": -7.78, "DD-PBE0": -8.05, "r²SCAN": -7.44, "PBEsol": -6.87, "PBEsol on the mesh": -8.64}, "axial_b_MHz": {"HSE06": -0.75, "DD-PBE0": -1.35, "r²SCAN": -1.23, "PBEsol": -1.94, "PBEsol on the mesh": -1.76}, "principal_values_in_HSE06_MHz": [-9.28, -7.62, -6.43], "axis_of_b_in_HSE06": "1.00 0.01 0.01"}, {"nucleus": "²⁹Si", "count": 2, "place_Å": "-1.48 1.48 0.08", "from_the_nearest_atom_with_the_most_spin_Å": 2.49, "neighbours": "3 Si at 2.34 to 2.37 Å, 1 Co at 2.49 Å and 1 Sn at 2.57 Å", "spin_on_each_atom": {"HSE06": 0.033, "DD-PBE0": 0.046, "r²SCAN": 0.049, "PBEsol": 0.056, "PBEsol on the mesh": 0.05}, "spin_in_its_sphere_in_HSE06": {"s": 0.002, "p": 0.019, "d": -0.003}, "isotropic_a_MHz": {"HSE06": -7.12, "DD-PBE0": -6.29, "r²SCAN": -12.6, "PBEsol": -5.82, "PBEsol on the mesh": -5.61}, "axial_b_MHz": {"HSE06": 1.01, "DD-PBE0": 1.68, "r²SCAN": 1.75, "PBEsol": 2.2, "PBEsol on the mesh": 1.97}, "principal_values_in_HSE06_MHz": [-8.56, -7.7, -5.1], "axis_of_b_in_HSE06": "0.55 -0.55 0.63"}, {"nucleus": "²⁹Si", "count": 2, "place_Å": "-1.40 -1.40 2.78", "from_the_nearest_atom_with_the_most_spin_Å": 2.4, "neighbours": "4 Si at 2.35 to 2.39 Å and 1 Co at 2.40 Å", "spin_on_each_atom": {"HSE06": 0.034, "DD-PBE0": 0.046, "r²SCAN": 0.049, "PBEsol": 0.051, "PBEsol on the mesh": 0.048}, "spin_in_its_sphere_in_HSE06": {"s": 0.002, "p": 0.02, "d": -0.003}, "isotropic_a_MHz": {"HSE06": -5.76, "DD-PBE0": -4.27, "r²SCAN": -10.9, "PBEsol": -3.03, "PBEsol on the mesh": -3.29}, "axial_b_MHz": {"HSE06": 1.14, "DD-PBE0": 1.78, "r²SCAN": 1.88, "PBEsol": 2.13, "PBEsol on the mesh": 2.01}, "principal_values_in_HSE06_MHz": [-7.26, -6.55, -3.47], "axis_of_b_in_HSE06": "-0.57 -0.57 0.60"}, {"nucleus": "²⁹Si", "count": 1, "place_Å": "0.00 0.00 4.12", "from_the_nearest_atom_with_the_most_spin_Å": 2.7, "neighbours": "4 Si at 2.36 to 2.39 Å and 1 Co at 2.70 Å", "spin_on_each_atom": {"HSE06": -0.012, "DD-PBE0": -0.004, "r²SCAN": -0.01, "PBEsol": 0.003, "PBEsol on the mesh": 0.004}, "spin_in_its_sphere_in_HSE06": {"s": 0.001, "p": -0.008, "d": 0.002}, "isotropic_a_MHz": {"HSE06": -5.71, "DD-PBE0": -5.97, "r²SCAN": -4.78, "PBEsol": -4.61, "PBEsol on the mesh": -6.13}, "axial_b_MHz": {"HSE06": 0.64, "DD-PBE0": 0.87, "r²SCAN": 0.95, "PBEsol": 1.01, "PBEsol on the mesh": 0.94}, "principal_values_in_HSE06_MHz": [-6.73, -5.98, -4.43], "axis_of_b_in_HSE06": "0.71 0.71 0.00"}, {"nucleus": "²⁹Si", "count": 4, "place_Å": "-1.37 4.11 2.76", "from_the_nearest_atom_with_the_most_spin_Å": 4.53, "neighbours": "4 Si at 2.35 to 2.36 Å", "spin_on_each_atom": {"HSE06": 0.007, "DD-PBE0": 0.011, "r²SCAN": 0.01, "PBEsol": 0.015, "PBEsol on the mesh": 0.014}, "spin_in_its_sphere_in_HSE06": {"s": 0.001, "p": 0.003}, "isotropic_a_MHz": {"HSE06": -4.19, "DD-PBE0": -4.36, "r²SCAN": -4.91, "PBEsol": -4.0, "PBEsol on the mesh": -5.06}, "axial_b_MHz": {"HSE06": -0.56, "DD-PBE0": -0.84, "r²SCAN": -0.8, "PBEsol": -1.16, "PBEsol on the mesh": -1.02}, "principal_values_in_HSE06_MHz": [-5.31, -3.7, -3.55], "axis_of_b_in_HSE06": "-0.54 0.66 0.53"}, {"nucleus": "²⁹Si", "count": 2, "place_Å": "-1.37 1.37 5.46", "from_the_nearest_atom_with_the_most_spin_Å": 4.48, "neighbours": "4 Si at 2.35 to 2.36 Å", "spin_on_each_atom": {"HSE06": 0.005, "DD-PBE0": 0.008, "r²SCAN": 0.007, "PBEsol": 0.009, "PBEsol on the mesh": 0.01}, "spin_in_its_sphere_in_HSE06": {"s": 0.001, "p": 0.002}, "isotropic_a_MHz": {"HSE06": -3.59, "DD-PBE0": -3.52, "r²SCAN": -3.94, "PBEsol": -2.8, "PBEsol on the mesh": -4.04}, "axial_b_MHz": {"HSE06": -0.44, "DD-PBE0": -0.66, "r²SCAN": -0.62, "PBEsol": -0.81, "PBEsol on the mesh": -0.75}, "principal_values_in_HSE06_MHz": [-4.47, -3.22, -3.08], "axis_of_b_in_HSE06": "-0.52 0.52 0.68"}], "agreement_between_methods": {"about": "Each is against HSE06. The overlap is 1 − Σ|s − s′|/Σ(|s| + |s′|) over all atoms, and is 1 where their spins are the same. The counts and the mean are over the shells above that have a principal value of 5 MHz or more in HSE06, and the mean is of the changes' sizes, in the principal value whose axis lies nearest to that of HSE06's largest.", "DD-PBE0": {"overlap_of_the_atoms'_spins": 0.9, "shells_with_the_same_sign_of_a": "7 of 7", "same_strongest_shell": true, "mean_change_in_the_largest_principal_value_percent": 13}, "r²SCAN": {"overlap_of_the_atoms'_spins": 0.92, "shells_with_the_same_sign_of_a": "7 of 7", "same_strongest_shell": true, "mean_change_in_the_largest_principal_value_percent": 37}, "PBEsol": {"overlap_of_the_atoms'_spins": 0.75, "shells_with_the_same_sign_of_a": "7 of 7", "same_strongest_shell": true, "mean_change_in_the_largest_principal_value_percent": 25}}, "host_crystal": {"space_group": "Fd-3m", "primitive_cell_Å": ["0.0000 2.7221 -2.7221", "-2.7221 -2.7221 0.0000", "0.0000 2.7221 2.7221"], "supercell_matrix": [[-3, -6, -3], [-3, 0, 3], [-3, 0, -3]], "nearest_image_Å": 16.3}, "run_times": ["a rough start in PBEsol or PBEsol+U, an HSE06 relaxation, and the couplings in HSE06 and then in the three other methods, and in PBEsol on a mesh, in VASP (217 atoms): 4,789 s on 32 vCPUs (Intel Xeon)."]}